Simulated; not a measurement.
{"material": "amorphous Sn₆₅Zn₂₃Si₁₂ oxide", "family": "amorphous oxide semiconductors", "design": {"base": "Sn", "second": "Zn", "second_percent": 23, "third": "Si", "third_percent": 12, "fourth": null, "fourth_percent": 0}, "nominal_atomic_percent": {"O": 63.9, "Si": 4.33, "Sn": 23.47, "Zn": 8.3}, "method": "One cell of this glass, which learned potentials quenched from the melt and DFT then relaxed. One cell's values scatter about the glass's. Springs kept the hot anions from pairing. So fast a quench leaves more disorder than a real glass has, and the composition may really crystallise or unmix. VASP then calculated the cells in r²SCAN+rVV10 at one k-point, without spin. A cell counts as relaxed if no force is over 0.15 eV/Å. A learned potential proposes how the ions follow a strain or a field, and directions in which it slides are pinned. That can leave one cell's modulus a fifth too high. The moduli are Voigt's averages, an upper bound. Neighbours are counted within 1.32 times the cation's usual distance to its three nearest anions, and their means are over the cations. The mean bond length averages each kind of bond's median. The formation energy is from the elements' crystals and molecules, whose runs had their own cutoff and k-meshes, with no correction. The electrons' responses are plain r²SCAN's. ε∞ is from our DFT code, by perturbation theory on a 3×3×3 mesh, with the cells as VASP had relaxed them. The ions' part of κ is VASP's, with Born charges from a finite field at one k-point. The spectrum is VASP's, of independent electrons on a 3×3×3 mesh, with the empty bands raised by HSE06's shift. Tauc's line is fitted where α is 30,000 to 200,000 per cm, and no gap is given where it ends well below the cells' lowest transitions. The index is at 633 nm, from our DFT code's ε∞, with that spectrum's dispersion.", "check_against_measurements": {"summary": "Against measurements on dense films and bulk glasses of oxides and oxynitrides, this method's mean error, and its root-mean-square error in a change, were: density 1% low and 5% (45 cases); Young's modulus 18% low and 21% (29 cases); index 1% high and 3% (34 cases); dielectric constant κ 3% low and 37% (76 cases); Tauc gap 13% low and 23% (31 cases, and 1 with no value). Over amorphous materials of all sorts, they were 1% high and 2% for 50 bond lengths, and 1% high and 13% for 53 coordination numbers. No formation energy or thermal conductivity was compared. Those cases had ε∞ from VASP's finite field at one k-point, so the index and κ with our DFT code's ε∞ haven't been compared with measurements.", "properties": {"density": {"bar": "met", "least_change_taken_as_resolved": "12%"}, "Young's modulus": {"bar": "missed, with an error in a change of 21% (23% among films), against a bar of 11% and 64% for predicting no change", "least_change_taken_as_resolved": "26%"}, "refractive index": {"bar": "missed, with an error in a change of 4.1% among films, against a bar of 3.5% and 19% for predicting no change", "least_change_taken_as_resolved": "7%"}, "dielectric constant κ": {"bar": "missed, with an error in a change of 37% (45% among films), against a bar of 15% and 90% for predicting no change", "least_change_taken_as_resolved": "57%"}, "mean bond length": {"bar": "missed, with an error in a change of 2.7% among films, against a bar of 2% and 22% for predicting no change", "least_change_taken_as_resolved": "4%"}, "mean coordination number": {"bar": "missed, with an error in a change of 13% (15% among films), against a bar of 10% and 69% for predicting no change", "least_change_taken_as_resolved": "17%"}}}, "atoms_in_the_cell": {"O": 62, "Si": 4, "Sn": 23, "Zn": 8}, "density_g_per_cm3": 6.041, "youngs_modulus_gpa": 123.339, "mean_coordination": 5.486, "mean_bond_length_angstrom": 2.024, "formation_energy_ev_per_atom": -1.881, "static_dielectric_constant": 12.482, "refractive_index": 2.056, "tauc_gap_ev": 2.403, "bulk_modulus_gpa": 124.277, "shear_modulus_gpa": 46.209, "electronic_dielectric_constant": 4.044, "hse06_gap_between_levels_at_gamma_ev": 2.314, "failures": [], "structure_from_the_learned_potential": {"cubic_cell_side_angstrom": 10.628, "positions_angstrom": {"O": [[8.672, 4.317, 8.083], [10.06, 1.049, 2.268], [7.73, 2.466, 2.939], [10.089, 9.267, 4.409], [1.333, 2.592, 0.7], [4.066, 2.13, 10.255], [2.304, 0.522, 4.375], [3.184, 0.837, 1.761], [5.09, 10.16, 6.059], [8.158, 6.319, 10.195], [6.11, 5.267, 8.242], [3.07, 5.844, 5.621], [2.384, 8.567, 4.095], [4.361, 0.188, 8.497], [5.321, 0.134, 3.578], [9.577, 7.568, 2.331], [0.625, 0.339, 6.73], [7.782, 10.364, 3.227], [8.211, 0.662, 9.359], [5.01, 6.937, 10.185], [8.411, 9.759, 6.563], [4.668, 2.799, 5.083], [3.812, 4.558, 0.18], [2.42, 3.434, 3.06], [7.341, 8.079, 4.87], [1.47, 7.288, 10.225], [8.641, 9.633, 0.678], [10.358, 5.53, 0.915], [2.831, 6.484, 8.115], [6.92, 1.217, 5.647], [4.675, 7.932, 3.51], [6.755, 3.489, 10.395], [10.364, 9.116, 8.854], [0.787, 9.328, 1.803], [8.12, 7.039, 7.474], [4.795, 5.424, 3.083], [7.737, 3.553, 5.45], [2.441, 9.204, 7.35], [1.259, 3.774, 5.732], [9.431, 1.608, 4.769], [2.323, 10.421, 10.061], [3.819, 4.157, 7.698], [9.663, 3.197, 10.165], [6.091, 2.499, 8.018], [3.029, 1.691, 6.8], [4.214, 9.228, 1.252], [6.785, 9.079, 9.42], [0.457, 7.966, 6.324], [10.109, 3.57, 3.242], [6.256, 0.361, 0.453], [0.264, 5.936, 8.008], [8.894, 1.882, 7.299], [9.233, 5.991, 5.344], [1.158, 6.005, 3.279], [7.538, 5.222, 3.074], [6.071, 5.466, 5.481], [1.44, 3.689, 8.999], [2.922, 6.852, 1.704], [6.84, 7.483, 1.87], [5.42, 7.602, 7.433], [5.277, 2.741, 2.286], [0.442, 1.277, 9.089]], "Si": [[8.296, 2.068, 5.802], [7.494, 10.161, 10.368], [9.314, 2.159, 3.213], [0.546, 2.708, 9.874]], "Sn": [[0.841, 7.288, 1.529], [2.159, 0.452, 8.173], [5.054, 3.729, 9.373], [4.264, 0.142, 10.566], [3.494, 2.922, 1.424], [4.929, 7.354, 1.487], [4.615, 5.877, 6.899], [6.149, 3.853, 3.705], [3.628, 9.908, 3.154], [1.825, 4.779, 7.406], [1.21, 9.611, 5.346], [1.102, 7.794, 8.283], [9.59, 0.028, 7.92], [6.725, 9.96, 4.867], [9.477, 9.658, 2.489], [3.103, 6.495, 3.747], [7.98, 2.716, 9.068], [5.077, 1.453, 6.68], [7.807, 5.238, 6.591], [9.111, 7.982, 5.848], [8.362, 6.191, 1.537], [6.723, 7.148, 9.006], [2.626, 2.5, 4.868]], "Zn": [[9.733, 5.33, 9.468], [1.288, 0.438, 1.063], [6.403, 6.78, 3.853], [0.716, 4.123, 1.932], [3.101, 6.22, 10.105], [6.497, 1.08, 2.282], [4.402, 9.118, 7.526], [10.626, 4.965, 4.543]]}}, "structure_relaxed_by_dft": {"cubic_cell_side_angstrom": 10.62, "positions_angstrom": {"O": [[8.672, 4.311, 8.069], [10.063, 1.047, 2.257], [7.73, 2.469, 2.923], [10.078, 9.262, 4.411], [1.339, 2.603, 0.701], [4.067, 2.128, 10.242], [2.299, 0.522, 4.375], [3.18, 0.838, 1.758], [5.052, 10.155, 6.031], [8.142, 6.309, 10.189], [6.102, 5.259, 8.242], [3.07, 5.846, 5.614], [2.37, 8.551, 4.086], [4.373, 0.181, 8.488], [5.306, 0.128, 3.551], [9.572, 7.567, 2.329], [0.621, 0.337, 6.724], [7.781, 10.359, 3.23], [8.208, 0.67, 9.365], [5.019, 6.931, 10.183], [8.4, 9.752, 6.574], [4.667, 2.798, 5.083], [3.811, 4.561, 0.187], [2.429, 3.439, 3.069], [7.329, 8.076, 4.868], [1.478, 7.314, 10.219], [8.637, 9.621, 0.683], [10.356, 5.535, 0.903], [2.84, 6.477, 8.11], [6.912, 1.202, 5.642], [4.673, 7.931, 3.517], [6.752, 3.486, 10.399], [10.355, 9.103, 8.841], [0.8, 9.324, 1.811], [8.116, 7.032, 7.476], [4.79, 5.415, 3.077], [7.714, 3.541, 5.444], [2.437, 9.198, 7.344], [1.261, 3.776, 5.725], [9.426, 1.605, 4.758], [2.32, 10.42, 10.053], [3.817, 4.138, 7.683], [9.651, 3.199, 10.163], [6.088, 2.493, 8.019], [3.023, 1.697, 6.8], [4.214, 9.215, 1.243], [6.781, 9.076, 9.411], [0.453, 7.95, 6.321], [10.115, 3.57, 3.243], [6.251, 0.363, 0.457], [0.271, 5.922, 8.007], [8.888, 1.885, 7.29], [9.217, 5.992, 5.334], [1.158, 5.995, 3.272], [7.532, 5.211, 3.068], [6.06, 5.457, 5.478], [1.452, 3.659, 8.977], [2.922, 6.845, 1.696], [6.846, 7.485, 1.87], [5.419, 7.594, 7.417], [5.268, 2.739, 2.288], [0.431, 1.266, 9.096]], "Si": [[8.288, 2.057, 5.791], [7.49, 10.157, 10.363], [9.314, 2.161, 3.204], [0.542, 2.706, 9.869]], "Sn": [[0.846, 7.289, 1.527], [2.153, 0.454, 8.166], [5.053, 3.73, 9.371], [4.261, 0.14, 10.554], [3.488, 2.919, 1.422], [4.934, 7.347, 1.496], [4.612, 5.866, 6.897], [6.145, 3.849, 3.701], [3.605, 9.904, 3.138], [1.828, 4.77, 7.403], [1.208, 9.595, 5.347], [1.105, 7.783, 8.275], [9.58, 0.033, 7.919], [6.697, 9.949, 4.846], [9.473, 9.649, 2.492], [3.103, 6.485, 3.741], [7.973, 2.718, 9.06], [5.073, 1.45, 6.678], [7.801, 5.23, 6.584], [9.094, 7.98, 5.854], [8.36, 6.186, 1.538], [6.717, 7.145, 8.998], [2.625, 2.498, 4.868]], "Zn": [[9.724, 5.328, 9.462], [1.265, 0.453, 1.062], [6.407, 6.769, 3.858], [0.736, 4.141, 1.94], [3.099, 6.226, 10.106], [6.498, 1.082, 2.274], [4.4, 9.106, 7.514], [10.61, 4.963, 4.544]]}}, "run_times": ["r²SCAN response to a field in our DFT code, 4 runs (97 to 102 atoms): 27 to 32 s each on one H100."]}